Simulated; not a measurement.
{"formula": "NdCrOSe2", "space_group": "C2/m", "property": "surface energy and work function", "of": {"face": "(2 0 -1)", "terminations": ["Se, with Nd at 0.47 Å beneath it as cut", "Se, with Cr at 0.50 Å beneath it as cut"]}, "method": {"name": "r²SCAN on a slab", "program": "our DFT code", "known_error": "In our r²SCAN tests on four faces of Fe and Ni, work functions were 0.25 to 1.0 eV too low, and Fe's mean surface energy matched measurement; other magnets' are untested."}, "notes": ["The slab was started in the crystal's magnetic order, and no other was tried at the face.", "The surface stress is rough: in our test on one face of a metal, it went from 0.8 to 1.9 N/m with the mesh and the thickness.", "The moments are sizes, for each element's outermost atoms, however deep those lie. Each is within a sphere whose radius is about 0.4 of its atom's shortest bond, so a change in that bond at the face changes the value by that alone.", "The cut breaks 12.9 Nd–Se (3.17 to 3.25 Å), 2.6 Cr–O (1.99 Å) and 2.6 Cr–Se (2.55 Å) bonds per nm², for the two new faces together.", "The slab's two sides differ, so its energy and stress are their means, and any pair of numbers is in the order of the terminations.", "The slab is bare and stoichiometric. A learned potential (PET-OMat) chose its cut and starting positions, from which r²SCAN relaxed it, with its middle held. A reconstruction may have been missed, and no other thickness was tried.", "The remaining notes are on the crystal's structure and ground state.", "Nd is calculated as trivalent, with its 4f electrons held in the core, so their moment and levels are left out. Its PAW file is pslibrary's, regenerated with an added f projector that was set by agreement with VASP.", "r²SCAN can give a metal moments that are too large, or that the real one lacks, and can choose the wrong order."], "caution": "The crystal's structure or ground state is in some doubt; see the notes after the results.", "values": {"mean_surface_energy_J_per_m2": 0.72, "work_function_eV": [4.49, 5.97], "mean_tensile_surface_stress_averaged_over_directions_N_per_m": 0.9, "outer_atoms_move_out_from_slab_middle_A": [{"Se": 0.34}, {"Se": -0.1}], "moment_within_spheres_of_topmost_atoms_μB": [{"Cr": 3.19}, {"Cr": 2.35}], "their_moment_within_spheres_in_the_crystal_μB": [{"Cr": 2.93}, {"Cr": 2.49}]}, "structure": {"cell": {"a": 11.726, "b": 3.841, "c": 8.253, "beta": 90.38}, "sites": [["Nd", "4i", 0.2291, 0, 0.3052], ["Cr", "2a", 0, 0, 0], ["Cr", "2d", 0, 0.5, 0.5], ["O", "4i", 0.3354, 0, 0.5574], ["Se", "4i", 0.0469, 0, 0.699], ["Se", "4i", 0.3597, 0, 0.9707]], "relaxed_in": "r²SCAN", "starting_structure": "a calculated one from the Open Quantum Materials Database", "slab": {"atoms": 60, "thickness_A": 14.4, "surface_cell": {"a": 3.84, "b": 20.18, "gamma": 90.0}}}, "ground_state": {"method": "r²SCAN", "program": "our DFT code", "energy_above_hull_meV_per_atom": 0, "magnetic_order_without_4f_moments": "antiferromagnetic", "kind_of_order_is_decided_in_this_method": false}, "notes_on_the_results": {"notes": ["The remaining notes are on the crystal's structure and ground state.", "The magnetic order is undecided, since the lowest states are too close to rank with confidence.", "The ground state's bands, in r²SCAN, touch or overlap only slightly, and that functional can close a real gap."]}, "run_times": {"this_property": ["The learned potential PET-OMat, first guess at the structure, which DFT may not use (20 atoms): 9 s on 4 vCPUs (Intel Xeon).", "The learned potential PET-OMat, screening and relaxations of candidate slabs, 5 runs: from 52 s (at most 96 atoms, 1 face) to 5.0 min (at most 96 atoms, 14 faces) on 16 vCPUs, summing to 11 min.", "Our DFT code, r²SCAN relaxation in a fixed cell, 4 runs (spin-polarised, cell with vacuum): from 3.0 min (40 atoms, 40 k-points, 6 steps) to 6.3 min (40 atoms, 30 k-points, 7 steps) on 16 vCPUs (Intel Xeon), summing to 18 min.", "Our DFT code, r²SCAN single point, 8 runs (spin-polarised): from 2.1 min (20 atoms, 600 k-points) to 7.7 min (60 atoms, 45 k-points, cell with vacuum) on 16 vCPUs (Intel Xeon), summing to 30 min.", "Together these used 16 vCPU-hours.", "These runs were for 4 cuts of its faces together."]}}